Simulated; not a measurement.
{"formula": "MoO3", "space_group": "Pnma", "property": "electronic permittivity and Born charges", "method": {"name": "HSE06 perturbation theory, with the ions held, on the structure from r²SCAN", "program": "dft", "known_error": "In our tests of HSE06 on 19 crystals without moments, the electronic permittivity was typically 2% from the measured one, and at worst 35% too low."}, "notes": ["Those differ slightly, which adds to the error of any difference between the runs, and can by itself fail a check.", "The indices and the reflectance, at normal incidence, hold well below the gap and above the vibrations, and the polarisability is by Clausius and Mossotti's relation. A single permittivity is a mean over directions, and the single index and the reflectance follow from the mean electronic permittivity. The principal indices are listed lowest first, and the birefringence is their spread.", "Tensors have x along a and y in the plane of a and b, and a Born tensor is that of the atom at its site's listed position, with a row for each direction of the field. An element's sites are numbered in the structure's order.", "The structure's stability wasn't tested in HSE06.", "The remaining notes are on the crystal's structure and ground state.", "A crystal with this formula and space group has been made, but this one began from another, predicted structure, and needn't have the same arrangement of atoms.", "The gap in r²SCAN is typically 20 to 30% too narrow, by our tests."], "caution": "Some of these results are doubtful; see the notes after them.", "structure": {"cell": {"a": 7.186, "b": 5.565, "c": 5.523}, "sites": [["Mo", "4c", 0.2592, 0.25, 0.167], ["O", "4c", 0.4968, 0.25, 0.3115], ["O", "8d", 0.2151, 0.5078, 0.4743]], "relaxed_in": "r²SCAN", "starting_structure": "a guess, made by putting other elements into another crystal's structure, and relaxing or resizing it with learned potentials"}, "values": {"electronic_permittivity": 4.84, "refractive_index": 2.2, "principal_refractive_indices": [1.995, 2.161, 2.423], "birefringence": 0.429, "reflectance_below_the_gap": 0.141, "electronic_polarisability_Å3_per_formula_unit": 7.4, "electronic_permittivity_tensor": [[5.87, 0, 0], [0, 4.67, 0], [0, 0, 3.98]], "born_charges_e": [{"site": "Mo", "mean": 7.65, "tensor": [[9.88, 0, 1.39], [0, 7.4, 0], [-0.5, 0, 5.68]]}, {"site": "O1", "mean": -3.26, "tensor": [[-7.63, 0, -1.82], [0, -0.89, 0], [-1.0, 0, -1.27]]}, {"site": "O2", "mean": -2.19, "tensor": [[-1.12, -0.03, 0.02], [-0.08, -3.25, -2.09], [-0.08, -1.73, -2.2]]}]}, "measured": ["Measured: electronic permittivity 5.31.", "Measured: electronic permittivity 5.7.", "Measured: refractive index 2.3."], "ground_state": {"method": "r²SCAN", "program": "dft", "energy_above_hull_meV_per_atom": 0, "magnetic_order": "none"}, "notes_on_the_results": {"notes": ["The field's k-mesh was a little too coarse. So HSE06's response is corrected by two thirds of the change that r²SCAN shows from that mesh to a converged one, since HSE06's electronic permittivity changed by about that share in our tests. Uncorrected, the mean electronic permittivity is 4.77."]}, "run_times": {"this_property": ["HSE06 single point (16 atoms, 24 k-points): 14 s on 16 vCPUs (AMD EPYC).", "HSE06 DFPT permittivity and Born charges with their ground state (16 atoms, 24 k-points): 9.2 min on 16 vCPUs (AMD EPYC).", "r²SCAN DFPT permittivity and Born charges with their ground state (16 atoms, 24 k-points): 45 s on 16 vCPUs (AMD EPYC).", "r²SCAN DFPT permittivity and Born charges with their ground state (16 atoms, 72 k-points, further k-points of its own for the field's response): 19 s on 16 vCPUs (AMD EPYC).", "Together these used 2.8 vCPU-hours."]}}